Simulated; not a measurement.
{"formula": "Ba4CeMn3O12", "space_group": "R-3m", "property": "refractive index and optical absorption", "method": {"name": "r²SCAN+U by independent particles, moved to HSE06's gap, without excitons, local fields, phonons or spin–orbit coupling", "program": "dft", "known_error": "We have no test on magnets, and in our tests on 54 other crystals with direct gaps over 1.2 eV, it missed the refractive index measured below the gap by 3% on average."}, "notes": ["In a magnet one shift for all transitions is crude, and those within an ion's own shell, which colour many such crystals, are missing. r²SCAN+U misplaces the f levels of Ce, so the transitions from or to them are unreliable.", "The onsets share the error of HSE06's gap. In our tests on 44 magnetic insulators of 3d metals, HSE06 missed the measured gap, mostly an edge of absorption, by 0.7 eV on average, and was usually too wide.", "The remaining notes are on the crystal's structure and ground state.", "In our tests on oxides, the gap in r²SCAN with a U missed measured ones by 0.5 eV on average, and was about as often too wide as too narrow.", "r²SCAN+U can choose the wrong magnetic order, or give one to a crystal that really has none."], "caution": "Some of these results are doubtful; see the notes after them.", "values": {"refractive_index_at_long_wavelengths": 2.2, "electronic_permittivity": 4.83, "refractive_index_at_589_nm": 2.28, "refractive_index_at_589_nm_by_polarisation": {"across c": 2.25, "along c": 2.35}, "birefringence_at_long_wavelengths": 0.09, "birefringence_at_589_nm": 0.108, "abbe_number": 19, "onset_of_direct_absorption_at_1_per_μm_eV": 3.97, "onset_above_band_gap_eV": 0.18, "onset_of_direct_absorption_at_10_per_μm_eV": 4.13, "direct_absorption_at_589_nm_per_μm": 0, "efficiency_of_an_ideal_solar_cell_0.5_μm_thick_by_direct_absorption_percent": 0.0}, "structure": {"cell": {"a": 5.815, "c": 28.768}, "sites": [["Ba", "6c", 0, 0, 0.1311], ["Ba", "6c", 0, 0, 0.2816], ["Ce", "3a", 0, 0, 0], ["Mn", "3b", 0, 0, 0.5], ["Mn", "6c", 0, 0, 0.4133], ["O", "18h", 0.1463, 0.8537, 0.4581], ["O", "18h", 0.1558, 0.8442, 0.6218]], "relaxed_in": "r²SCAN+U (U = 1 eV on Ce and 1.7 eV on Mn)", "starting_structure": "a measured one from the Crystallography Open Database"}, "ground_state": {"method": "r²SCAN+U", "program": "dft", "energy_above_hull_meV_per_atom": 0, "magnetic_order": "antiferromagnetic"}, "notes_on_the_results": {"notes": ["Every transition is moved up by 1.31 eV, which makes the least direct gap 3.81 eV, as in HSE06. The band gap in HSE06 is 3.79 eV, and without phonons nothing is absorbed between the two.", "The transition across r²SCAN+U's least direct gap is forbidden or nearly so: its Kane energy 2|p|²/m is under 0.01 eV. The first transition at that point whose mean Kane energy is 1 eV or more lies 1.54 eV higher.", "The polarisations' onsets lie close together: their spread, from where one reaches 1 per μm to where all do, is 0.04 eV.", "Up to 11 eV, the mean ε₂, smoothed, has peaks of 4.3 at 4.4 eV, 5.4 at 5.8 eV, 5.3 at 6.9 eV and 4.3 at 9.0 eV.", "The order of its spins splits polarisations that the given structure makes alike, so the spread of the onsets is unsure, and the birefringence may owe something to that order."]}, "run_times": {"this_property": ["HSE06 single point with band energies (40 atoms, 12 k-points, bands at 5 k-points, spin-polarised): 8.0 min on 32 vCPUs (AMD EPYC).", "r²SCAN+U single point with independent-particle optics, 2 runs (40 atoms, 100 k-points, spin-polarised): 4.7 min (1 k-point for the optics, 157 empty bands) and 76 min (214 empty bands) on 16 vCPUs (AMD EPYC).", "Together these used 26 vCPU-hours."]}}